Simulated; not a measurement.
{"formula": "CrSiTe3", "space_group": "R-3", "property": "Raman spectrum", "method": {"name": "harmonic modes at Γ, from force constants by displacements in r²SCAN+rVV10, and Raman tensors by perturbation theory in PBEsol, with Placzek's formula for a powder's areas at 532 nm and 300 K, off resonance", "program": "The DFT code, with our own scripts for the modes, their symmetries and their areas", "known_error": "In our tests on 11 magnets with a gap, ten of them with a U, half of 62 measured Raman lines were met within 1.2%, and nine in ten within 3.8%."}, "notes": ["Strongest means of largest area. Widths aren't calculated, and a narrow line may stand taller.", "At third order the DFT code takes a magnet only in a GGA without a U, whose gap is usually far too narrow, and the response may then be several times too large. So the lines' areas, the permittivity and any longitudinal frequency are unsettled, and nothing that rests on them counts as a value.", "Only a few kinds of bond are examined in naming a mode's motion, so it may also stretch others.", "Scattering by magnons is left out.", "The values leave out spin–orbit coupling.", "The remaining notes are on the crystal's structure and ground state.", "Without a U, the gap in r²SCAN+rVV10 of a compound with moments on an open d shell can be several times too narrow.", "With spin–orbit coupling a gap in r²SCAN+rVV10 is usually too narrow, so it needn't be nearer the real one than the gap without.", "r²SCAN+rVV10 can choose the wrong magnetic order, or give one to a crystal that really has none."], "caution": "Some of these results are doubtful; see the notes after them.", "structure": {"cell": {"a": 6.81, "c": 20.846}, "sites": [["Cr", "6c", 0, 0, 0.166], ["Si", "6c", 0, 0, 0.4455], ["Te", "18f", 0.0023, 0.3612, 0.4174]], "relaxed_in": "r²SCAN+rVV10", "starting_structure": "a calculated one from the Materials Project"}, "values": {"lines_allowed_by_symmetry": 10, "strongest_line_cm-1": null, "strongest_line_percent_of_area": null, "strongest_line_efficiency_1e-9_per_cm_per_sr": null, "total_efficiency_1e-9_per_cm_per_sr": null, "lines": [{"frequency_cm-1": 81, "symmetry": "Ag", "area_percent_of_strongest": null, "kinetic_energy_and_motion": "Te 87%"}, {"frequency_cm-1": 88, "symmetry": "Eg", "area_percent_of_strongest": null, "kinetic_energy_and_motion": "Te 93%"}, {"frequency_cm-1": 92, "symmetry": "Eg", "area_percent_of_strongest": null, "kinetic_energy_and_motion": "Te 94%"}, {"frequency_cm-1": 116, "symmetry": "Ag", "area_percent_of_strongest": null, "kinetic_energy_and_motion": "Te 100%"}, {"frequency_cm-1": 119, "symmetry": "Eg", "area_percent_of_strongest": null, "kinetic_energy_and_motion": "Te 96%"}, {"frequency_cm-1": 148, "symmetry": "Ag", "area_percent_of_strongest": null, "kinetic_energy_and_motion": "Te 99%"}, {"frequency_cm-1": 213, "symmetry": "Ag", "area_percent_of_strongest": null, "kinetic_energy_and_motion": "Cr 87%"}, {"frequency_cm-1": 219, "symmetry": "Eg", "area_percent_of_strongest": null, "kinetic_energy_and_motion": "Cr 93%"}, {"frequency_cm-1": 358, "symmetry": "Eg", "area_percent_of_strongest": null, "kinetic_energy_and_motion": "Si 90%"}, {"frequency_cm-1": 515, "symmetry": "Ag", "area_percent_of_strongest": null, "kinetic_energy_and_motion": "Si 99%; stretches Si–Si"}], "optical_modes_by_where_symmetry_allows_them": {"Raman": "5Ag + 5Eg", "infrared": "4Au + 4Eu"}, "mean_electronic_permittivity_in_PBEsol": null}, "ground_state": {"method": "r²SCAN+rVV10", "program": "dft", "energy_above_hull_meV_per_atom": 0, "magnetic_order": "ferromagnetic"}, "notes_on_the_results": {"notes": ["By the unsettled areas, the line of largest area, at 116 cm⁻¹ and of symmetry Ag, has an efficiency of 30093 × 10⁻⁹ per cm and steradian, and 42% of the area of all the lines. Together, they have 72153 × 10⁻⁹ per cm and steradian.", "The line at 88 cm⁻¹ is 71% as strong as the strongest, so the calculation's error could make them change places.", "In the vibration at 116 cm⁻¹, with the largest move of an atom taken as 0.1 Å, the first-order changes of length include +0.07 Å for Cr–Te (2.78 Å long).", "The Raman tensors hadn't quite settled with the k-points and the real-space grids. The DFT code bounds their error by 24% of the largest entry, and a strength goes as their square.", "With a least direct gap of only 0.73 eV in PBEsol, the Raman strengths are rough, and in our test a gap of 1.2 eV gave ZnO the wrong strongest line. They grow fast as a gap narrows, so any error in the gap shows in them, and a laser of 2.33 eV that is near the real gap, or above it, gives other strengths, by resonance.", "A separate calculation of its harmonic spectrum, by frozen waves, found no imaginary mode at its own wavevectors."]}, "run_times": {"this_property": ["r²SCAN+rVV10 finite-difference Γ-point phonons with their ground state (10 atoms, 98 k-points, spin-polarised): 5.4 min on 16 vCPUs (AMD EPYC).", "PBEsol single point, 3 runs (10 atoms, spin-polarised): from 9 s (50 k-points) to 31 s (196 k-points) on 4 vCPUs (AMD EPYC), summing to 51 s.", "PBEsol DFPT Raman tensors and χ⁽²⁾ with their ground state (10 atoms, 4×4×4 k-mesh, 8×8×8 k-mesh for the field's response in a reduced basis, spin-polarised): 59 min on 16 vCPUs (AMD EPYC).", "PBEsol single point with band energies, 3 runs (10 atoms, 196 k-points, spin-polarised): from 13 s (bands at 30 k-points) to 21 s (bands at 92 k-points) on 16 vCPUs (AMD EPYC), summing to 50 s.", "PBEsol single point with band energies (10 atoms, 196 k-points, bands at 15 k-points, spin-polarised): 24 s on 4 vCPUs (AMD EPYC).", "Together these used 18 vCPU-hours."]}}